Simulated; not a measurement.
{"formula": "YSi2", "space_group": "P6/mmm", "property": "relaxed structure and ground state", "method": {"name": "LDA", "program": "dft", "in_general": "The crystal is relaxed with density functional theory in a plane-wave PAW code, using LDA, the local density approximation, with spin. DFT starts from a learned potential's guess (PET-MAD or PET-OMat) where that lies near the starting structure, and from the starting structure too where the guess goes far. A few collinear magnetic orders are tried wherever a moment survives, and the relaxation keeps the starting symmetry unless such an order lowers it. All this is at 0 K, for perfectly ordered crystals, without zero-point energy, spin–orbit coupling, a Hubbard U or long-range dispersion forces.", "caveats": ["Its PAW files were made for PBE, and in tests two programs' LDA formation energies typically differed by 0.01 eV per atom, and by 0.02 in oxides.", "The real crystal lacks some of its Si. This is the ideal structure, with none missing."]}, "values": {"volume_Å3_per_atom": 18.14, "density_g_per_cm3": 4.43, "formation_energy_eV_per_atom": -0.626, "band_gap_eV": 0.0, "magnetic_order": "none"}, "structure": {"cell": {"a": 4.034, "c": 3.861}, "sites": [["Y", "1a", 0, 0, 0], ["Si", "2d", "1/3", "2/3", 0.5]], "relaxed_in": "LDA", "starting_structure": "a calculated one from the Materials Project", "before_relaxation": {"space_group": "P6/mmm", "cell": {"a": 4.075, "c": 3.99}, "sites": [["Y", "1a", 0, 0, 0], ["Si", "2d", "1/3", "2/3", 0.5]]}}, "notes_on_the_results": {"notes": ["Relaxed YSi₂: space group P6/mmm, 3 atoms in the primitive cell, 18.14 Å³ per atom, 4.43 g/cm³", "Neighbours: Y has 12 Si at 3.03 Å. Si has 3 Si at 2.33 Å and 6 Y at 3.03 Å. The shortest Y–Y distance is 3.86 Å.", "Formation energy: −0.626 eV per atom, from hcp Y (space group P6_3/mmc) and Si (space group Fd-3m).", "Magnetism: no moments. No lower state came from starting with parallel or opposed spins.", "Band gap (LDA): none, so it is a metal. The density of states at the Fermi level, averaged over about 0.1 eV, is 0.66 per eV per atom."]}, "run_times": {"this_calculation": ["LDA single point, 11 runs: from 2 s (3 atoms, 810 k-points, light settings) to 4 s (6 atoms, 450 k-points, spin-polarised, light settings) on 4 vCPUs (AMD EPYC), summing to 33 s.", "LDA relaxation, 2 runs (3 atoms): 4 s (810 k-points, 4 steps) and 9 s (17×17×17 k-mesh, 5 steps) on 4 vCPUs (AMD EPYC).", "LDA single point with band energies (3 atoms, 10×10×10 k-mesh, bands at 288 k-points): 4 s on 4 vCPUs (AMD EPYC).", "Together these used 3.3 vCPU-minutes."]}}